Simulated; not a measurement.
{"formula": "LaBr2", "space_group": "P6_3/mmc", "property": "lattice thermal conductivity", "of": {"temperature_K": 600}, "method": {"name": "the phonons' Boltzmann equation with three-phonon, four-phonon and isotope scattering but none by spins, and wave-like tunnelling between branches, on forces from r²SCAN+rVV10", "program": "The DFT code, phono3py 4.13 and FourPhonon 1.3, with our own scripts for the force constants", "known_error": "In our test of r²SCAN+rVV10 near 300 K on 14 crystals of layers or chains, and none of molecules, it was typically a factor of 1.4 from the measured value, and mostly too high. None of those was a metal or a magnet, or held hydrogen."}, "notes": ["The conductivity is a mean over directions, for the perfect lattice as it is at 0 K, whether or not that survives to this temperature.", "The force constants were fitted to the forces in 92 randomly displaced supercells, with Born charges found by perturbation theory with PBEsol, on the crystal as relaxed in that.", "Across weak bonds the value is the least sure: in three layered crystals, other random supercells moved it by 11 to 24%, and the ratio of the best direction to the worst by up to 37%.", "The forces are those of the antiferromagnetic state that was calculated, at 0 K. Heat that the spins carry is left out, and so is their scattering of phonons. That scattering would lower the lattice's part, above all where the spins are disordered. In our test at 300 K, MnF₂, MnO and MnTe, and NiO and Fe₂O₃ with a U, came out at 0.7 to 1.4 times their measured conductivities, but Cr₂O₃ at 3.4 times.", "The strongest bonds set the cubic forces' share, which says little of a loosely held atom.", "The carriers' medians are weighted by the heat that each mode carries, and that of the free path needn't be the product of the other two. These medians follow whichever modes still carry the heat, so more scattering can raise them.", "The carriers' speed along a direction is only its part that way, and the figures that name no direction are of the mean.", "Branches are counted from the lowest at each wavevector.", "The phonons' mesh has 2,205 wavevectors, and a listed mode's share of the heat is that of all its equivalent wavevectors together. The modes nearest Γ also stand for the longer waves that the mesh misses, so their shares, and those of the lowest frequencies, depend on the mesh. The four-phonon rates are sampled at random, so the lifetime and share of a mode that is scattered mostly that way can be far off.", "Tunnelling between branches is in the conductivity, and is left out of the shares of the heat and of the medians.", "The grains' walls are taken to scatter every phonon. The values by axis within one grain include tunnelling.", "The heat capacity and the diffusivity too are the vibrations' alone.", "Wavevectors q are in the reciprocal axes of the conventional cell.", "The remaining notes are on the crystal's structure and ground state.", "r²SCAN+rVV10 can choose the wrong magnetic order, or give one to a crystal that really has none."], "caution": "The crystal's structure or ground state is in some doubt; see the notes after the results.", "values": {"conductivity_W_per_m_K": 2.1, "conductivity_by_axis_W_per_m_K": {"a": 2.9, "b": 2.9, "c": 0.44}, "isotopically_pure_conductivity_W_per_m_K": 2.1, "conductivity_in_100_nm_grains_W_per_m_K": 1.6, "conductivity_by_axis_within_one_100_nm_grain_W_per_m_K": {"a": 2.3, "b": 2.3, "c": 0.34}, "frequency_below_which_heat_is_carried_in_100_nm_grains_cm-1": {"50%": 47, "90%": 92}, "percent_of_heat_by_the_lowest_three_branches_in_100_nm_grains": 40, "lattice_thermal_diffusivity_mm2_per_s": 1.7, "isochoric_heat_capacity_MJ_per_m3_K": 1.23, "heat_carriers": {"median_free_path_nm": 16, "median_speed_km_per_s": 1.7, "median_lifetime_ps": 7.3, "percent_of_heat_capacity_that_carries_half_the_heat": 3.8}, "heat_carriers_along_the_best_direction": {"median_speed_km_per_s": 1.4, "median_lifetime_ps": 6.9, "percent_of_heat_capacity_that_carries_half_the_heat": 2.4}, "heat_carriers_along_the_worst_direction": {"median_speed_km_per_s": 0.92, "median_lifetime_ps": 14, "percent_of_heat_capacity_that_carries_half_the_heat": 0.45}, "frequency_below_which_heat_is_carried_cm-1": {"50%": 41, "90%": 86}, "percent_of_heat_by_frequency_cm-1": {"0 to 20": 20, "20 to 40": 27, "40 to 60": 24, "60 to 80": 17, "80 to 100": 6, "100 to 120": 2, "over 120": 4}, "percent_of_heat_by_branch": {"1": 11, "2": 17, "3": 18, "4": 13, "5": 20, "6": 14, "7 to 18": 7}, "modes_that_carry_the_most_heat": [{"branch": 2, "at": "q = (1/21, 0, 0)", "equivalent_wavevectors": 6, "frequency_cm-1": 8, "speed_km_per_s": 1.9, "lifetime_ps": 300, "percent_of_heat": 4.9}, {"branch": 3, "at": "q = (1/21, 0, 0)", "equivalent_wavevectors": 6, "frequency_cm-1": 15, "speed_km_per_s": 3.3, "lifetime_ps": 69, "percent_of_heat": 3.5}, {"branch": 3, "at": "q = (1/21, 0, 1/5)", "equivalent_wavevectors": 12, "frequency_cm-1": 17, "speed_km_per_s": 2.9, "lifetime_ps": 22, "percent_of_heat": 1.7}, {"branch": 5, "at": "q = (2/21, 1/21, 1/5)", "equivalent_wavevectors": 24, "frequency_cm-1": 39, "speed_km_per_s": 3.0, "lifetime_ps": 11, "percent_of_heat": 1.3}, {"branch": 1, "at": "q = (1/21, 0, 1/5)", "equivalent_wavevectors": 12, "frequency_cm-1": 10, "speed_km_per_s": 1.7, "lifetime_ps": 46, "percent_of_heat": 1.3}, {"branch": 4, "at": "q = (1/21, 1/21, 1/5)", "equivalent_wavevectors": 12, "frequency_cm-1": 27, "speed_km_per_s": 3.0, "lifetime_ps": 19, "percent_of_heat": 1.3}, {"branch": 2, "at": "q = (1/21, 0, 1/5)", "equivalent_wavevectors": 12, "frequency_cm-1": 11, "speed_km_per_s": 1.6, "lifetime_ps": 51, "percent_of_heat": 1.2}, {"branch": 2, "at": "q = (2/21, 1/21, 1/5)", "equivalent_wavevectors": 24, "frequency_cm-1": 23, "speed_km_per_s": 1.8, "lifetime_ps": 23, "percent_of_heat": 1.0}], "heat_capacity_weighted_anharmonic_linewidth_percent_of_frequency": 2.3, "cubic_forces_at_classical_thermal_displacements_percent_of_harmonic": 30, "four_phonon_percent_of_heat_carrying_phonons_scattering": 22, "tunnelling_percent_of_conductivity": 2}, "structure": {"cell": {"a": 4.094, "c": 13.86}, "sites": [["La", "2b", 0, 0, 0.25], ["Br", "4f", "1/3", "2/3", 0.1109]], "relaxed_in": "r²SCAN+rVV10", "starting_structure": "a measured one from the Crystallography Open Database"}, "ground_state": {"method": "r²SCAN+rVV10", "program": "dft", "energy_above_hull_meV_per_atom": 19, "magnetic_order": "antiferromagnetic", "kind_of_order_is_decided_in_this_method": false}, "notes_on_the_results": {"notes": ["The conductivity would be 36% higher without four-phonon scattering, and 8% lower in the relaxation-time approximation.", "Our own correction for the longest sound waves, which phono3py's mesh samples poorly, gives 6% of the conductivity.", "By the fitted force constants, the lowest optical mode at Γ is 19 cm⁻¹, moving the atoms mostly perpendicular to c, with 51% of its kinetic energy on Br and 49% on La; and the lowest mode of the waves that double the cell, at A, is 13 cm⁻¹, moving the atoms mostly perpendicular to c, with 53% of its kinetic energy on Br and 47% on La. Under 40 cm⁻¹ the fit can be off by tens of cm⁻¹, and can hide a weak instability. A mode can be low because its atoms are heavy, so these shares needn't show which atom is held most loosely.", "A separate calculation of its harmonic spectrum, by frozen waves, found no imaginary mode at its own wavevectors.", "The remaining notes are on the crystal's structure and ground state.", "The magnetic order is undecided, since the lowest states are too close to rank with confidence.", "The gap depends on the order: in r²SCAN+rVV10 and on the same k-points, another state, with a net moment of 1.0 μB per formula unit, has a gap that is 0.08 eV narrower.", "At its size, the gap in r²SCAN+rVV10 is typically 20 to 40% too narrow, by our tests, and can be under half the real one."]}, "run_times": {"this_property": ["Drawing of randomly displaced supercells: 1 s on 4 vCPUs (AMD EPYC).", "r²SCAN+rVV10 single point, 96 runs (spin-polarised): from 7 s (24 atoms, 2×2×2 k-mesh) to 40 s (30 atoms, 24 k-points) on 16 vCPUs (AMD EPYC), summing to 26 min.", "PBEsol single point, 2 runs (6 atoms, spin-polarised): 11 s (72 k-points) and 14 s (400 k-points) on 4 vCPUs (AMD EPYC).", "PBEsol relaxation, 2 runs (6 atoms, spin-polarised): 11 s (243 k-points, 2 steps) and 17 s (147 k-points, 7 steps) on 4 vCPUs (AMD EPYC).", "PBEsol single point with band energies, 3 runs (6 atoms, 243 k-points, spin-polarised): from 11 s (bands at 8 k-points) to 25 s (bands at 80 k-points) on 4 vCPUs (AMD EPYC), summing to 49 s.", "PBEsol DFPT permittivity and Born charges with their ground state (6 atoms, 192 k-points, further k-points of its own for the field's response, spin-polarised): 35 s on 16 vCPUs (AMD EPYC).", "phono3py and FourPhonon, phonon Boltzmann transport with three-phonon scattering and randomly sampled four-phonon processes, after a fit of force constants to given forces (6 atoms, 2,205 three-phonon q-points): 3.7 min on 16 vCPUs (Intel Xeon).", "Together these used 8.1 vCPU-hours."]}}